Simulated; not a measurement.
{"formula": "Fr4Ca3H10", "space_group": "I4/mmm", "property": "spin–orbit splittings at the band edges", "method": {"name": "r²SCAN with spin–orbit coupling", "program": "dft", "known_error": "In our tests on 11 semiconductors with no atom heavier than tellurium, r²SCAN's split-off energies were typically 5% under the measured ones (in Carrier and Wei, arXiv:cond-mat/0403409), while its gaps are usually too narrow, and its spin splittings have had only one test against measurement (Sakano et al., arXiv:1205.3005)."}, "notes": ["The bands, and so the gap, were made self-consistent with spin–orbit coupling, with no atom moved.", "The crystal has an inversion, which with time reversal keeps every level twofold, so no band's spins are split.", "Coordinates of k are in the reciprocal axes of the conventional cell.", "The remaining notes are on the crystal's structure and ground state.", "Nearly all the compounds of Fr from which the hull is built are copies of like elements' compounds, so a missing competing phase is likelier than usual.", "The gap in r²SCAN is typically 20 to 30% too narrow, by our tests."], "values": {"r²SCAN_gap_without_the_coupling_eV": 3.18, "r²SCAN_gap_with_the_coupling_eV": 3.14, "valence_top_at": "zone-boundary point k = (0.5, 0, 0.5)", "conduction_bottom_at": "zone-boundary point k = (0.5, 0, 0.5)", "valence_spin_splitting_meV": 0, "valence_spin_splitting_coefficient_α_eV_Å": 0, "conduction_spin_splitting_meV": 0, "conduction_spin_splitting_coefficient_α_eV_Å": 0}, "structure": {"cell": {"a": 4.639, "c": 34.432}, "sites": [["Fr", "4e", 0, 0, 0.2962], ["Fr", "4e", 0, 0, 0.4324], ["Ca", "2a", 0, 0, 0], ["Ca", "4e", 0, 0, 0.1352], ["H", "4c", 0, 0.5, 0], ["H", "4e", 0, 0, 0.0674], ["H", "4e", 0, 0, 0.2015], ["H", "8g", 0, 0.5, 0.1358]], "relaxed_in": "r²SCAN", "starting_structure": "a guess, made by putting other elements into another crystal's structure, with its cell estimated from like compounds, by learned potentials and a fit to DFT's volumes"}, "ground_state": {"method": "r²SCAN", "program": "dft", "energy_above_hull_meV_per_atom": 7, "magnetic_order": "none"}, "notes_on_the_results": {"notes": ["Without the coupling, neither edge is a threefold level that lies clear of the other bands, so no split-off energy is given."]}, "run_times": {"this_property": ["r²SCAN+SOC single point with band energies (17 atoms, 25 k-points, with a search for the band edges over many further k-points): 82 s on 16 vCPUs (AMD EPYC)."]}}